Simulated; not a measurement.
{"formula": "TiFeRuSi", "space_group": "F-43m", "property": "Mössbauer parameters", "of": {"nucleus": "99Ru"}, "method": {"name": "r²SCAN", "program": "dft", "known_error": "In our tests its isomer shifts missed 11 measured ones by 0.06 mm/s on average, of a range of 1.9."}, "notes": ["The parameters are for atoms at rest. Velocities are for the γ ray of 89.4 keV.", "The isomer shift is against Ru metal, from the density at the nucleus by a straight line that is fitted to the measured shifts of 11 sites. Four of those are complex ions, which we calculated in salts of our own choice.", "The remaining notes are on the crystal's structure and ground state.", "r²SCAN puts the magnetic metals Cr, Fe and Co too low in energy beside many of their compounds, so one that has been made can seem unstable, most of all where that element is among its competing phases.", "In an intermetallic compound, boride, carbide or silicide of a transition metal, the gap in r²SCAN can be too wide as well as too narrow."], "values": {"sites": {"Ru": {"isomer_shift_mm_per_s": -0.22, "quadrupole_coupling_mm_per_s": 0}}}, "structure": {"cell": {"a": 5.821}, "sites": [["Ti", "4a", 0, 0, 0], ["Fe", "4c", 0.25, 0.25, 0.25], ["Ru", "4d", 0.75, 0.75, 0.75], ["Si", "4b", 0.5, 0.5, 0.5]], "relaxed_in": "r²SCAN", "starting_structure": "a calculated one from the Open Quantum Materials Database"}, "ground_state": {"method": "r²SCAN", "program": "dft", "energy_above_hull_meV_per_atom": 39, "magnetic_order": "none"}, "notes_on_the_results": {"notes": ["By Löwdin's projections, Ru's d orbitals hold 7.54 electrons. These counts move charge from anions to cations, so they compare only between sites with like neighbours, and to about 0.03 electron."]}, "run_times": {"this_property": ["r²SCAN single point with electric field gradients (4 atoms, 9×9×9 k-mesh): 4 s on 4 vCPUs (AMD EPYC).", "r²SCAN single point (4 atoms, 9×9×9 k-mesh): 4 s on 4 vCPUs (AMD EPYC).", "Together these used 32 vCPU-seconds."]}}